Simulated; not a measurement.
{"formula": "Mn2TiSe6", "space_group": "C2/m", "property": "phonon spectrum", "method": {"name": "harmonic phonons by finite displacements in r²SCAN+rVV10", "program": "Our DFT code for the forces and phonopy 4.13 for the interpolation, with our own scripts for the force constants and sums", "known_error": "In our tests of r²SCAN, 11 of 136 crystals with a measured structure had an imaginary mode, and in 7 crystals whose lowest mode was at 20i to 73i cm⁻¹, VASP's lay within 9 cm⁻¹ of it."}, "notes": ["The force constants are from frozen waves at 6 distinct wavevectors, on a superlattice that is at least 7 Å across.", "The electrons are smeared by 0.15 eV, which weakens any anomaly that comes from the Fermi surface.", "The zone's boundary is listed only where a wave doubles the cell.", "The k-points can move a metal's low modes far: in our tests a denser mesh raised one by half in one metal, and made a large imaginary one real in another.", "The dispersion's lines are in the reciprocal axes of the conventional cell, and run from Γ up to the wave that doubles the primitive cell. A point with * is interpolated, which is least sure for the lowest branches, and can make a real mode imaginary. On a superlattice under 10 Å across, a low mode with * can be off by half or more, as one was in our test of HfVGe.", "A negative frequency is an imaginary one.", "Wavevectors q are in the reciprocal axes of the conventional cell.", "The remaining notes are on the crystal's structure and ground state.", "r²SCAN+rVV10 can give a metal moments that are too large, or that the real one lacks, and can choose the wrong order."], "caution": "Some of these results are doubtful; see the notes after them.", "values": {"has_imaginary_modes": true, "most_imaginary_frequency_cm-1": -102, "most_imaginary_at": "q = (1, 0, 0)", "highest_frequency_cm-1": 309, "optical_frequencies_at_gamma_cm-1": [-102, 68, 76, 81, 92, 98, 122, 141, 143, 148, 150, 161, 168, 177, 181, 199, 213, 219, 229, 230, 252, 283, 284, 306], "frequencies_at_zone_boundary_cm-1": {"q = (1, 0, 0)": [-102, 33, 36, 48, 49, 73, 74, 94, 102, 132, 140, 147, 149, 152, 154, 161, 168, 180, 196, 220, 227, 228, 253, 255, 289, 289, 298], "q = (1, 0, 1/2)": [-97, 13, 22, 46, 70, 75, 77, 89, 109, 126, 141, 143, 148, 152, 161, 169, 175, 178, 194, 215, 218, 229, 233, 253, 285, 288, 309], "q = (0, 0, 1/2)": [-96, 36, 37, 47, 51, 74, 75, 95, 98, 127, 141, 146, 151, 153, 155, 164, 172, 181, 194, 220, 226, 228, 256, 256, 288, 291, 305], "q = (1/2, 1/2, 0)": [27, 83, 91, 93, 102, 113, 127, 135, 142, 144, 150, 151, 152, 158, 160, 164, 175, 186, 195, 204, 231, 231, 244, 246, 276, 286, 298], "q = (1/2, 1/2, 1/2)": [34, 84, 92, 93, 101, 114, 124, 131, 139, 145, 149, 151, 151, 163, 163, 165, 176, 185, 195, 203, 231, 233, 243, 246, 275, 284, 293]}, "dispersion_cm-1": {"(ζ, 0, 0)": {"ζ = 0": [-102, 0, 0, 0, 68, 76, 81, 92, 99, 122, 141, 143, 148, 150, 161, 169, 177, 181, 199, 213, 219, 229, 230, 252, 283, 284, 306], "ζ = 1/2*": [-102, 16, 25, 41, 54, 67, 89, 94, 98, 125, 141, 145, 148, 149, 161, 164, 172, 180, 197, 219, 223, 228, 235, 258, 284, 287, 303], "ζ = 11/12*": [-102, 31, 38, 45, 52, 68, 77, 94, 102, 131, 140, 147, 149, 151, 154, 162, 168, 180, 196, 220, 227, 228, 251, 256, 289, 289, 298], "ζ = 1": [-102, 33, 36, 48, 49, 73, 74, 94, 102, 132, 140, 147, 149, 152, 154, 161, 168, 180, 196, 220, 227, 228, 253, 255, 289, 289, 298]}, "(0, ζ, 0)": {"ζ = 0": [-102, 0, 0, 0, 68, 76, 81, 92, 99, 122, 141, 143, 148, 150, 161, 169, 177, 181, 199, 213, 219, 229, 230, 252, 283, 284, 306], "ζ = 1/2*": [33, 83, 90, 93, 104, 108, 132, 132, 144, 145, 146, 149, 156, 159, 160, 164, 174, 188, 194, 204, 222, 236, 243, 251, 272, 289, 297], "ζ = 1": [-102, 33, 36, 48, 49, 73, 74, 94, 102, 132, 140, 147, 149, 152, 154, 161, 168, 180, 196, 220, 227, 228, 253, 255, 289, 289, 298]}, "(0, 0, ζ)": {"ζ = 0": [-102, 0, 0, 0, 68, 76, 81, 92, 99, 122, 141, 143, 148, 150, 161, 169, 177, 181, 199, 213, 219, 229, 230, 252, 283, 284, 306], "ζ = 1/4*": [-99, 19, 26, 41, 55, 67, 89, 96, 96, 123, 141, 146, 147, 150, 163, 166, 174, 180, 195, 219, 222, 228, 238, 257, 285, 287, 305], "ζ = 1/2": [-96, 36, 37, 47, 51, 74, 75, 95, 98, 127, 141, 146, 151, 153, 155, 164, 172, 181, 194, 220, 226, 228, 256, 256, 288, 291, 305]}}, "density_of_states": {"bin_width_cm-1": 20, "percent_of_modes": [0, 2, 4, 5, 9, 6, 8, 16, 13, 4, 5, 6, 8, 5, 6, 1], "percent_imaginary": 1.1}, "mean_frequency_cm-1": null, "zero_point_energy_meV_per_atom": null, "vibrational_entropy_J_per_K_mol_atoms": null, "isochoric_heat_capacity_J_per_K_mol_atoms": null}, "structure": {"cell": {"a": 15.709, "b": 3.538, "c": 7.42, "beta": 107.02}, "sites": [["Mn", "4i", 0.3351, 0, 0.6704], ["Ti", "2a", 0, 0, 0], ["Se", "4i", 0.1697, 0, 0.0986], ["Se", "4i", 0.1705, 0, 0.5658], ["Se", "4i", 0.5001, 0, 0.7528]], "relaxed_in": "r²SCAN+rVV10", "starting_structure": "a calculated one from the Alexandria database"}, "ground_state": {"method": "r²SCAN+rVV10", "program": "our DFT code", "energy_above_hull_meV_per_atom": 17, "magnetic_order": "antiferromagnetic"}, "notes_on_the_results": {"notes": ["The imaginary modes weren't calculated again with more k-points, although too few can make one where the bands are steep.", "There are imaginary modes at 4 of the 6 wavevectors that were calculated. The lowest calculated mode is 102i cm⁻¹ at the zone-boundary point q = (1, 0, 0). It has 84% of its kinetic energy on Ti and 15% on Se, and moves the atoms mostly along b. Ti moves furthest. So in r²SCAN the crystal would distort at 0 K, but that functional can invent such a mode in a magnetic metal. In our test it gave a stable ferromagnet (hcp Co) a mode of about 250i cm⁻¹ in two codes, where PBEsol has a real one at 266 cm⁻¹.", "The sums over the modes don't count as values, since they need every mode to be real. With every imaginary mode, which is 1.1% of all, taken as a real one of the same size, the sums over the zone give a mean frequency of 163 cm⁻¹, a zero-point energy of 30.4 meV per atom, and at 298 K an entropy of 34.5 and a heat capacity of 23.5 J/(K·mol of atoms).", "It's calculated as a metal, without LO–TO splitting, so if the real crystal has a gap, the top of each band of modes may be too low.", "The forces are those of its calculated antiferromagnetic order at 0 K.", "The remaining notes are on the crystal's structure and ground state.", "The ground state's bands, in r²SCAN+rVV10, touch or overlap only slightly, and that functional can close a real gap."]}, "run_times": {"this_property": ["Our DFT code, r²SCAN+rVV10 single point, 81 runs (spin-polarised): from 46 s (18 atoms, 144 k-points) to 4.2 min (36 atoms, 72 k-points) on 16 vCPUs, summing to 3.2 h.", "phonopy, phonon spectrum and thermal properties from given force constants (9 atoms): 2 s on 4 vCPUs (Intel Xeon).", "phonopy, phonon density of states from given force constants (9 atoms): 2 s on 4 vCPUs (Intel Xeon).", "phonopy, phonon dispersion from given force constants (9 atoms): 1 s on 4 vCPUs (Intel Xeon).", "Together these used 51 vCPU-hours."]}}